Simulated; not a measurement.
{"formula": "IrCu5Ga2", "space_group": "Pbam", "property": "orbital make-up of the electronic states", "method": {"name": "r²SCAN, with Löwdin's projections of the states", "program": "our DFT code", "known_error": "In our tests on 61 crystals, our DFT code and VASP agreed within 0.05 eV on a centre and 1 point on a share nine times in ten, but another choice of orbitals often changes a share by 10 to 60% of itself, and typically moves a centre by 0.1 eV, or by 0.3 for an early metal's d and 0.7 for a metal's p."}, "notes": ["Our DFT code projects the states on free atoms' orbitals, made orthogonal by Löwdin's method, and our own script averages over energy, so counts and shares are approximate.", "A shell's centre is the mean energy of the middle 80% of its filled states, over all its element's atoms, and its marks are the means around their 10% and 90% points. Its count includes its share of the bonds, so a formally empty shell has one too.", "Energies are from the Fermi level, and states are counted down to −12 eV, or −17 for Ga 4s and Ga 4p. A shell may have gaps between its marks, so its centre is a mean and needn't be a level. Weight in a distant band can pull a mark far out, and the centre too.", "Densities of states are of both spins, and are converged to about 5%, except beside narrow peaks and in dips. Those at the Fermi level are averaged over about 0.1 eV, so beside a steep edge they take in its tail.", "The rest of the states lies in shells that aren't named, such as most elements' outer s, or in no orbital, as between the atoms. Most metals' empty p shells aren't projected on, so their neighbours' counts and shares take in part of that weight.", "These states are calculated without spin–orbit coupling, which would split Ir 5d."], "values": {"filled_shells": {"Ir 5d": {"electrons_per_atom": 8.2, "centre_eV": -2.99, "lower_mark_eV": -5.6, "upper_mark_eV": -1.0}, "Cu 3d": {"electrons_per_atom": 9.7, "centre_eV": -3.37, "lower_mark_eV": -4.8, "upper_mark_eV": -2.1}, "Ga 4s": {"electrons_per_atom": 1.3, "centre_eV": -7.36, "lower_mark_eV": -10.1, "upper_mark_eV": -1.6}, "Ga 4p": {"electrons_per_atom": 2.6, "centre_eV": -4.49, "lower_mark_eV": -7.8, "upper_mark_eV": -0.8}}, "states_at_the_fermi_level_per_eV_per_atom": 0.31, "mean_states_per_eV_per_atom_in_ranges_from_the_fermi_level": {"−1.5 to 0 eV": 0.45, "−0.3 to 0 eV": 0.31, "0 to 0.3 eV": 0.29, "0 to 1.5 eV": 0.3}, "shares_at_the_fermi_level_percent": {"Ga 4p": 33, "Cu 3d": 23, "Ir 5d": 23, "Ga 4s": 3, "the rest": 17}, "states_at_the_fermi_level_per_eV_per_atom_of_its_element": {"Ir 5d": 0.57, "Cu 3d": 0.12, "Ga 4s": 0.043, "Ga 4p": 0.42}}, "structure": {"cell": {"a": 5.2, "b": 10.369, "c": 3.717}, "sites": [["Ir", "2a", 0, 0, 0], ["Cu", "2c", 0, 0.5, 0], ["Cu", "4g", 0.0125, 0.2566, 0], ["Cu", "4h", 0.2382, 0.6332, 0.5], ["Ga", "4h", 0.237, 0.8794, 0.5]], "relaxed_in": "r²SCAN", "starting_structure": "a calculated one from the Alexandria database"}, "ground_state": {"method": "r²SCAN", "program": "our DFT code", "energy_above_hull_meV_per_atom": 43, "magnetic_order": "none"}, "notes_on_the_results": {"notes": ["Within 1.5 eV of the Fermi level the density of states, per eV and atom and averaged over about 0.1 eV, is highest (0.84) at the lower end of that range. Within 1.5 eV of the Fermi level it is lowest (0.24) at the upper end of that range."]}, "run_times": {"this_property": ["Our DFT code, r²SCAN single point with density of states (16 atoms, 280 k-points, 1,638-point k-mesh for the density of states): 50 s on 16 vCPUs (AMD EPYC)."]}}